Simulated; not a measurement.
{"formula": "BaMgIn2Ga", "space_group": "I-4m2", "property": "relaxed structure and formation energy", "method": {"name": "r²SCAN", "program": "dft", "known_error": "On alloys and other crystals with few anions or none in our tests, it missed measured formation enthalpies by 0.05 eV per atom and volumes by 1.5% on average. Its competing phases and elements may have used any of our builds. Put on one zero, their energies agreed within 0.13 meV per atom in nine of ten, but about one magnetic run in fifty ended in another state."}, "notes": ["A learned potential took the relaxation's first steps, and DFT finished it. No distortion of lower symmetry was looked for, except any that an order of spins or orbitals brings, so the crystal may be unstable against one.", "The hull is built from a list of measured and predicted phases of these elements, in the same method. Most of those were relaxed by a learned potential and then loosely by DFT, which in a few left the potential's cell as it was.", "The states at the Fermi level are averaged over about 0.1 eV.", "Our list of phases has no other structure of this formula, so none was compared."], "values": {"formation_energy_eV_per_atom": -0.44, "energy_above_hull_meV_per_atom": 56, "cohesive_energy_eV_per_atom": 2.72, "band_gap_eV": 0.0, "states_at_fermi_level_per_eV_per_atom": 0.34, "unenhanced_sommerfeld_coefficient_mJ_per_K2_per_mol_of_atoms": 0.81, "density_g_per_cm3": 5.5, "volume_Å3_per_atom": 27.82, "magnetic_order": "none", "dimensions_of_bonding": 3, "is_polar": false, "nearest_neighbours_Å": {"In–Ga": 2.88, "Mg–In": 2.88, "Ba–In": 3.66}, "neighbours": {"Ba": "8 In at 3.66 Å, 4 Mg at 3.89 Å and 4 Ga at 3.89 Å", "Mg": "4 In at 2.88 Å, 4 Ga at 3.36 Å and 4 Ba at 3.89 Å [distorted cuboctahedron]", "In": "2 Mg at 2.88 Å, 2 Ga at 2.88 Å, 1 In at 2.91 Å and 4 Ba at 3.66 Å", "Ga": "4 In at 2.88 Å, 4 Mg at 3.36 Å and 4 Ba at 3.89 Å [distorted cuboctahedron]"}, "lowest_mixture_of_other_formulas": [{"formula": "BaMgIn3", "space_group": "I-4m2", "share_of_atoms": 0.5, "formation_energy_eV_per_atom": -0.5, "structure_is_from": "the Materials Project"}, {"formula": "BaMgInGa2", "space_group": "I-4m2", "share_of_atoms": 0.5, "formation_energy_eV_per_atom": -0.492, "structure_is_from": "Alexandria"}], "energy_above_that_mixture_meV_per_atom": 56}, "structure": {"cell": {"a": 4.745, "c": 12.355}, "sites": [["Ba", "2a", 0, 0, 0], ["Mg", "2c", 0, 0.5, 0.25], ["In", "4e", 0, 0, 0.3823], ["Ga", "2d", 0, 0.5, 0.75]], "relaxed_in": "r²SCAN", "before_relaxation": {"source": "a calculated one from the Alexandria database", "space_group": "I-4m2", "cell": {"a": 4.827, "c": 12.257}, "sites": [["Ba", "2a", 0, 0, 0], ["Mg", "2c", 0, 0.5, 0.25], ["In", "4e", 0, 0, 0.3814], ["Ga", "2d", 0, 0.5, 0.75]]}}, "notes_on_the_results": {"notes": ["The formation energy is relative to bcc Ba, hcp Mg, tetragonal In and α-Ga.", "No moments survive from a start with parallel spins."]}, "run_times": {"relaxation_and_ground_state": ["The learned potential PET-MAD, first guess at the structure, which DFT may not use (5 atoms): 15 s on 4 vCPUs (AMD EPYC).", "r²SCAN single point, 4 runs (5 atoms): from 7 s (75 k-points, spin-polarised) to 14 s (800 k-points) on 4 vCPUs (AMD EPYC), summing to 42 s.", "r²SCAN relaxation (5 atoms, 256 k-points, 6 steps): 15 s on 4 vCPUs (AMD EPYC).", "r²SCAN single point with band energies (5 atoms, 400 k-points, bands at 153 k-points): 25 s on 4 vCPUs (AMD EPYC).", "Together these used 6.5 vCPU-minutes."]}}